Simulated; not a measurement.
{"formula": "LiMnF4", "space_group": "P2_1/c", "property": "magnetic ordering temperature, exchange couplings and magnons", "method": {"name": "r²SCAN+U (U = 1.7 eV on Mn) fit to collinear orders' energies, with a classical Monte Carlo", "program": "The DFT code and UppASD 6.0.2", "known_error": "On oxides and fluorides with a U it was mostly too low, and came within a quarter of the measured ordering temperature for 7 of 9 in our first test but only 1 of 11 in a second, where it gave 0.1 to 2 times the measured one, and it was far too high for a ferromagnetic iodide."}, "notes": ["These values belong to the calculated collinear order, which may well not be the real one, and another order would have others.", "The couplings are from the energies of collinear orders, with the relaxed crystal held. 21 runs were made, in cells of up to 24 atoms. The k-meshes have 36 to 72 points.", "The Curie–Weiss temperature is much rougher than an ordering temperature, and can have the wrong sign where couplings compete.", "A coupling's neighbours are the number of such pairs that an atom of its first site has, on average.", "With the same couplings, quantum spins S would have mean-field and Curie–Weiss temperatures (S + 1)/S times as large as these classical ones.", "With a U the couplings and magnons may still be too strong. Classical spins order too low, which can hide that in the temperature.", "The remaining notes are on the crystal's structure and ground state.", "In our tests on five chlorides and bromides, the gap in r²SCAN with a U was up to 1.5 eV too narrow. We have tested no fluoride, whose gap may be several eV too narrow.", "r²SCAN+U can choose the wrong magnetic order, or give one to a crystal that really has none."], "caution": "The crystal's structure or ground state is in some doubt; see the notes after the results.", "values": {"curie_temperature_K": 5.7, "mean_field_temperature_K": 8.9, "curie_weiss_temperature_K": 8.9, "model_keeps_the_order": true, "magnon_bandwidth_meV": 2.1, "spin_wave_stiffness_meV_Å2": 2.3, "exchange_stiffness_pJ_per_m": 0.06, "mean_spins_with_what_they_induce_μB": {"Mn": 4.0}, "chief_couplings": [{"pair": "Mn–Mn", "distance_Å": 3.68, "neighbours": 4, "J_meV": 0.49}, {"pair": "Mn–Mn", "distance_Å": 4.63, "neighbours": 2, "J_meV": 0.1}, {"pair": "Mn–Mn", "distance_Å": 5.4, "neighbours": 2, "J_meV": -0.02}, {"pair": "Mn–Mn", "distance_Å": 5.51, "neighbours": 4, "J_meV": 0.03}, {"pair": "Mn–Mn", "distance_Å": 5.72, "neighbours": 2, "J_meV": 0.06}, {"pair": "Mn–Mn", "distance_Å": 6.1, "neighbours": 2, "J_meV": 0.05}, {"pair": "Mn–Mn", "distance_Å": 7.35, "neighbours": 2, "J_meV": -0.09}]}, "measured": ["Measured: Curie-Weiss temperature -10 K (approximate value, sample not quite pure)."], "structure": {"cell": {"a": 5.401, "b": 4.626, "c": 5.716, "beta": 113.51}, "sites": [["Li", "2a", 0, 0, 0], ["Mn", "2d", 0.5, 0, 0.5], ["F", "4e", 0.1735, 0.1852, 0.3575], ["F", "4e", 0.3483, 0.7163, 0.6377]], "relaxed_in": "r²SCAN+U (U = 1.7 eV on Mn)", "starting_structure": "a calculated one from the Open Quantum Materials Database"}, "ground_state": {"method": "r²SCAN+U", "program": "dft", "energy_above_hull_meV_per_atom": 0, "magnetic_order": "ferromagnetic", "kind_of_order_is_decided_in_this_method": false}, "notes_on_the_results": {"notes": ["They are fitted to E = −Σ J e·e over pairs of unit vectors, so a positive J favours parallel spins. There are 8 couplings, out to 7.4 Å, which take in those of longer bonds. Of the couplings, 1 is too small to tell from none, and taken as none. The fit has no separate term for one bond within that reach. The fit misses the energies by 0.01 meV per spin, where those energies span 2.1 meV per spin.", "All of one atom's couplings add up to: Mn +2.30 meV.", "In the model this order is stable against every small turn, so no spiral, canting or other order lies lower.", "The magnons are from linear spin-wave theory without anisotropy. Their stiffness is the geometric mean of three principal values that run from 1.0 to 4.1 meV Å².", "The remaining notes are on the crystal's structure and ground state.", "The magnetic order is undecided, since the lowest states are too close to rank with confidence.", "The gap depends on the order: in r²SCAN+U and on the same k-points, another state, with opposed spins and no net moment, has a gap that is 0.14 eV wider."]}, "run_times": {"this_property": ["r²SCAN+U single point, 6 runs (24 atoms, spin-polarised): from 8 s (36 k-points) to 12 s (40 k-points) on 16 vCPUs (AMD EPYC), summing to 58 s.", "r²SCAN+U single point, 15 runs (spin-polarised): from 13 s (24 atoms, 36 k-points) to 28 s (24 atoms, 40 k-points) on 4 vCPUs (AMD EPYC), summing to 4.7 min.", "UppASD, classical Heisenberg Monte Carlo temperature scan with the model's ground state and spin waves (2 spins and 18 couplings per cell, supercells of some thousands of spins): 21 s on 16 vCPUs (AMD EPYC).", "Together these used 40 vCPU-minutes."]}}